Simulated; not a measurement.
{"material": "La₃Sn₇ on InAlAs₂(001)", "family": "metallic compounds on III–V and II–VI semiconductors", "design": {"semiconductor": "InAlAs2", "face": "(001)", "contact": "La3Sn7"}, "name": "La₃Sn₇ on InAlAs₂(001)", "semiconductor": "InAlAs2", "semiconductor_face": "(001)", "contact": "La3Sn7", "contact_structure": "relaxed from COD 1563210", "contact_space_group": "Cmmm", "spin": "none, so any magnetic order is left out", "terminating_element": null, "segregated_element": null, "method": "Periodic cells of alternating semiconductor and contact, each with two interfaces and its own orientation of the contact, which takes the strain. The learned potential PET-MAD chose each cell's endings and arrangement. Our DFT code then relaxed all but the semiconductor's middle in r²SCAN (PAW, 480 eV). A barrier joins r²SCAN's Fermi level to the bulk's HSE06 band edges through the electrostatic potential in that middle, with spin–orbit coupling in the valence edge. It and the interface energy are means of the cell's two interfaces. The interface energy is against the bulk semiconductor and the strained contact, whose strain energy is the learned potential's, at the chemical potentials given, which are in the middle of any range that is left free, and against the pure element for any added atoms. That with no reservoir has each cell at the potentials that favour it least, of those that the two crystals allow with the difference between the two mixed elements held as given. A relaxation has settled once its forces are under 0.12 eV/Å and the next step promises under 0.03 eV, or once they are under 0.35 eV/Å and two steps have gained under 0.03 eV.", "check_against_measurements": {"summary": "This method failed its comparison with measurements on such contacts. Against 47 published barriers of cleanly laid contacts on III–V crystals, nearly all pure metals and two on an antimony-covered face, it was 0.30 eV off (root mean square), and 0.19 eV too low on average. The difference between two contacts on one crystal was 0.22 eV off, which is worse than the 0.17 eV of predicting none, though the difference between two semiconductors under one metal did beat that. These compounds, the ordered alloys and interface energies are unchecked. So these values are this method's, and aren't known to be a real contact's.", "properties": {}}, "notes": ["with one cell, the barrier is that of the arrangement found, and another search could give a different one", "arsenic's chemical potential is against its layers as r²SCAN relaxed them, which lie much further apart than in grey arsenic", "every interface is clean and at 0 K; the search lets the outer 3 to 4 Å of each crystal mix, which for a reactive metal can take up most or all of the contact, as that may be only 11 Å thick", "the search is short and can miss the lowest arrangement, and the barriers have no image lowering or band bending", "the k-mesh is shifted to leave out the zone's centre, so states at a band's very edge aren't sampled; a negative barrier means that the Fermi level lies in the band, and its size is rough", "VASP supplied the band edges' small steps from the k-mesh to the true extrema, and the spin–orbit shift", "the two mixed elements' chemical potentials differ as the energies of formation of InAs and AlAs do, or as nearly as the contact allows", "InAlAs₂ is an ordered crystal, which stands for the alloy with equal parts"], "caution": "Some of these results are doubtful; see the notes after them.", "electron_barrier_eV": 0.19, "hole_barrier_eV": 1.17, "hse06_band_gap_eV": 1.36, "interface_energy_J_per_m2": 0.24, "interface_energy_with_no_reservoir_J_per_m2": 0.9, "values_are": "means over the cells", "cells_without_a_result": 0, "barrier_standard_error_eV": 0.25, "barrier_standard_error_is": "from the difference between a cell's two interfaces", "chemical_potentials_against_the_elements_eV": {"In": -0.37, "Al": -0.85, "As": -0.37, "La": -1.26, "Sn": -0.54}, "cells": [{"contact_face": "(010)", "contact_strains_percent": [1.4, -1.0], "area_angstrom2": 86.3, "formula": "Al21As41In18La17Sn28", "electron_barrier_eV": 0.19, "hole_barrier_eV": 1.17, "interface_energy_J_per_m2": 0.24, "rough_electron_barriers_at_the_semiconductors_upper_and_lower_faces_from_the_field_in_its_middle_eV": [-0.06, 0.44], "depth_of_the_deepest_atom_whose_bonding_differs_from_the_bulks_angstrom": 4.4, "k_mesh": [4, 4, 1], "largest_force_eV_per_angstrom": 0.036, "relaxation_settled": true, "thickest_mixed_layer_angstrom": 1.0, "contact_atoms": 45, "contact_atoms_over_3.6_angstrom_from_the_semiconductors": 31, "structure_from_the_learned_potential": {"lattice_angstrom": [[4.156, 8.311, 0.0], [-8.311, 4.156, 0.0], [-0.708, 4.583, 38.583]], "species": ["Sn", "Sn", "Sn", "Sn", "Sn", "Sn", "Sn", "Sn", "La", "La", "La", "La", "In", "In", "As", "As", "As", "As", "As", "In", "Al", "Al", "Al", "Al", "Al", "Al", "As", "As", "As", "As", "As", "In", "In", "In", "In", "In", "As", "As", "As", "As", "As", "Al", "Al", "Al", "Al", "Al", "As", "As", "As", "As", "As", "In", "In", "In", "In", "In", "As", "As", "As", "As", "As", "Al", "Al", "Al", "Al", "Al", "As", "As", "As", "As", "As", "In", "In", "In", "In", "In", "As", "As", "As", "As", "As", "Al", "Al", "Al", "Al", "Al", "As", "As", "As", "As", "As", "La", "La", "La", "La", "La", "As", "Sn", "Sn", "Sn", "Sn", "Sn", "Sn", "Sn", "Sn", "Sn", "Sn", "Sn", "Sn", "La", "La", "La", "La", "Sn", "Sn", "Sn", "Sn", "Sn", "Sn", "Sn", "Sn", "La", "La", "La", "La"], "cartesian_positions_angstrom": [[-2.379, 8.941, -14.561], [-4.565, 4.753, -14.855], [1.686, 6.893, -14.134], [-0.387, 2.754, -14.156], [-5.37, 2.748, -12.671], [-3.281, 6.562, -12.943], [0.775, 4.817, -12.221], [-1.391, 0.617, -12.256], [-4.286, 9.808, -11.86], [-0.504, 7.916, -11.411], [-6.512, 5.852, -11.752], [-2.214, 3.702, -10.875], [-5.987, 3.108, -9.829], [1.977, 7.006, -9.784], [-0.088, 2.137, -8.868], [-3.885, 7.156, -10.478], [-0.464, 6.176, -8.66], [-3.834, 1.83, -8.883], [-4.078, 10.395, -8.627], [-5.717, 5.974, -8.519], [-3.985, 3.868, -7.419], [-4.162, 8.286, -7.258], [-0.055, 0.082, -7.315], [-0.029, 4.094, -7.325], [-0.068, 8.273, -7.287], [-2.95, 6.101, -8.458], [-6.175, 4.165, -6.013], [-6.263, 8.328, -5.935], [2.038, 8.299, -5.935], [-2.043, 4.126, -5.88], [-2.102, 8.339, -5.886], [-2.078, 10.389, -4.298], [-6.233, 6.233, -4.298], [2.078, 6.233, -4.298], [-2.078, 2.078, -4.298], [-2.078, 6.233, -4.298], [-4.156, 2.078, -2.695], [-4.156, 6.233, -2.695], [-4.156, 10.389, -2.695], [0.0, 2.078, -2.695], [0.0, 6.233, -2.695], [-4.156, 4.156, -1.348], [-4.156, 8.311, -1.348], [0.0, 0.0, -1.348], [0.0, 4.156, -1.348], [0.0, 8.311, -1.348], [-6.233, 4.156, 0.0], [-6.233, 8.311, 0.0], [2.078, 8.311, 0.0], [-2.078, 4.156, 0.0], [-2.078, 8.311, 0.0], [-2.078, 10.389, 1.603], [-6.233, 6.233, 1.603], [2.078, 6.233, 1.603], [-2.078, 2.078, 1.603], [-2.078, 6.233, 1.603], [-4.156, 2.078, 3.206], [-4.156, 6.233, 3.206], [-4.156, 10.389, 3.206], [0.0, 2.078, 3.206], [0.0, 6.233, 3.206], [-4.156, 4.156, 4.554], [-4.156, 8.311, 4.554], [0.0, 0.0, 4.554], [0.0, 4.156, 4.554], [0.0, 8.311, 4.554], [-6.236, 4.124, 5.917], [-6.236, 8.329, 5.912], [2.081, 8.316, 5.925], [-2.077, 4.146, 5.924], [-2.078, 8.303, 5.925], [-6.249, 6.229, 7.445], [-2.065, 6.222, 7.504], [2.104, 6.245, 7.511], [-2.1, 2.078, 7.518], [-2.104, 10.367, 7.526], [-4.182, 6.234, 9.066], [0.011, 2.044, 9.102], [0.024, 6.232, 9.13], [-0.023, 10.378, 9.152], [-4.163, 10.342, 9.192], [0.131, 4.125, 10.393], [-4.298, 4.192, 10.394], [-0.011, 8.299, 10.476], [4.14, 8.301, 10.461], [-4.149, 8.224, 10.493], [-2.084, 4.227, 11.64], [-6.236, 8.258, 12.0], [-6.235, 4.125, 11.983], [-2.096, 8.284, 12.022], [2.083, 8.325, 12.02], [-4.123, 2.148, 13.082], [-4.228, 10.31, 13.08], [-0.053, 6.241, 13.119], [0.08, 2.008, 13.188], [-4.141, 6.177, 13.514], [-1.945, 3.996, 14.14], [-3.561, 8.508, 15.881], [-6.386, 7.032, 15.908], [-4.083, 11.883, 15.909], [1.553, 6.173, 15.966], [-5.25, 4.036, 15.86], [0.009, 8.849, 15.956], [-1.741, 6.06, 16.066], [-1.321, 2.019, 16.199], [-7.28, 5.224, 18.57], [-3.135, 3.123, 18.54], [-5.178, 9.322, 18.715], [-1.031, 7.313, 18.83], [2.106, 8.236, 18.632], [-2.108, 10.397, 18.395], [0.016, 4.204, 18.424], [-4.169, 6.238, 18.423], [-1.036, 2.134, 20.938], [-5.189, 4.164, 20.93], [1.01, 6.202, 21.042], [-3.119, 8.305, 20.981], [-4.107, 11.436, 21.04], [0.024, 9.437, 20.921], [-6.265, 7.248, 21.002], [-2.108, 5.156, 20.952], [2.012, 8.379, 23.327], [-1.971, 10.35, 23.333], [-0.097, 4.181, 23.396], [-4.112, 6.217, 23.39]]}, "structure_relaxed_in_r2scan": {"lattice_angstrom": [[4.156, 8.311, 0.0], [-8.311, 4.156, 0.0], [-0.705, 4.617, 38.731]], "species": ["Sn", "Sn", "Sn", "Sn", "Sn", "Sn", "Sn", "Sn", "La", "La", "La", "La", "In", "In", "As", "As", "As", "As", "As", "In", "Al", "Al", "Al", "Al", "Al", "Al", "As", "As", "As", "As", "As", "In", "In", "In", "In", "In", "As", "As", "As", "As", "As", "Al", "Al", "Al", "Al", "Al", "As", "As", "As", "As", "As", "In", "In", "In", "In", "In", "As", "As", "As", "As", "As", "Al", "Al", "Al", "Al", "Al", "As", "As", "As", "As", "As", "In", "In", "In", "In", "In", "As", "As", "As", "As", "As", "Al", "Al", "Al", "Al", "Al", "As", "As", "As", "As", "As", "La", "La", "La", "La", "La", "As", "Sn", "Sn", "Sn", "Sn", "Sn", "Sn", "Sn", "Sn", "Sn", "Sn", "Sn", "Sn", "La", "La", "La", "La", "Sn", "Sn", "Sn", "Sn", "Sn", "Sn", "Sn", "Sn", "La", "La", "La", "La"], "cartesian_positions_angstrom": [[-2.38, 8.897, -14.484], [-4.533, 4.736, -14.873], [1.698, 6.876, -14.218], [-0.362, 2.721, -14.237], [-5.404, 2.786, -12.63], [-3.319, 6.536, -12.861], [0.705, 4.818, -12.307], [-1.375, 0.603, -12.316], [-4.344, 9.843, -11.86], [-0.531, 7.94, -11.436], [-6.516, 5.875, -11.694], [-2.332, 3.606, -11.119], [-6.034, 3.09, -9.787], [1.944, 7.085, -9.743], [-0.104, 2.171, -8.845], [-3.829, 7.316, -10.396], [-0.43, 6.208, -8.568], [-3.849, 1.816, -8.865], [-4.124, 10.424, -8.594], [-5.731, 5.939, -8.487], [-3.934, 3.878, -7.443], [-4.158, 8.278, -7.291], [-0.052, 0.117, -7.312], [-0.022, 4.1, -7.297], [-0.062, 8.286, -7.244], [-2.905, 6.088, -8.506], [-6.162, 4.159, -5.998], [-6.248, 8.325, -5.921], [2.05, 8.313, -5.907], [-2.041, 4.119, -5.858], [-2.113, 8.339, -5.874], [-2.078, 10.389, -4.298], [-6.233, 6.233, -4.298], [2.078, 6.233, -4.298], [-2.078, 2.078, -4.298], [-2.078, 6.233, -4.298], [-4.156, 2.078, -2.695], [-4.156, 6.233, -2.695], [-4.156, 10.389, -2.695], [0.0, 2.078, -2.695], [0.0, 6.233, -2.695], [-4.156, 4.156, -1.348], [-4.156, 8.311, -1.348], [0.0, 0.0, -1.348], [0.0, 4.156, -1.348], [0.0, 8.311, -1.348], [-6.233, 4.156, 0.0], [-6.233, 8.311, 0.0], [2.078, 8.311, 0.0], [-2.078, 4.156, 0.0], [-2.078, 8.311, 0.0], [-2.078, 10.389, 1.603], [-6.233, 6.233, 1.603], [2.078, 6.233, 1.603], [-2.078, 2.078, 1.603], [-2.078, 6.233, 1.603], [-4.156, 2.078, 3.206], [-4.156, 6.233, 3.206], [-4.156, 10.389, 3.206], [0.0, 2.078, 3.206], [0.0, 6.233, 3.206], [-4.156, 4.156, 4.554], [-4.156, 8.311, 4.554], [0.0, 0.0, 4.554], [0.0, 4.156, 4.554], [0.0, 8.311, 4.554], [-6.236, 4.123, 5.897], [-6.236, 8.333, 5.89], [2.08, 8.314, 5.903], [-2.078, 4.152, 5.901], [-2.08, 8.304, 5.908], [-6.25, 6.231, 7.432], [-2.065, 6.222, 7.5], [2.098, 6.245, 7.506], [-2.099, 2.08, 7.498], [-2.105, 10.368, 7.522], [-4.189, 6.237, 9.036], [0.006, 2.046, 9.057], [0.021, 6.226, 9.098], [-0.018, 10.38, 9.109], [-4.168, 10.354, 9.157], [0.124, 4.111, 10.374], [-4.321, 4.193, 10.368], [-0.026, 8.3, 10.436], [4.127, 8.315, 10.432], [-4.17, 8.229, 10.464], [-2.1, 4.253, 11.598], [-6.242, 8.252, 11.951], [-6.264, 4.138, 11.921], [-2.103, 8.284, 11.941], [2.067, 8.325, 11.949], [-4.149, 2.15, 13.082], [-4.223, 10.291, 13.111], [-0.058, 6.249, 13.144], [0.086, 1.992, 13.249], [-4.158, 6.17, 13.562], [-1.969, 3.989, 14.06], [-3.333, 8.493, 15.874], [-6.367, 7.22, 15.906], [-4.093, 11.849, 15.899], [1.44, 6.247, 16.006], [-5.216, 4.072, 15.944], [0.005, 9.048, 16.027], [-1.769, 5.927, 16.123], [-1.242, 2.042, 16.224], [-7.274, 5.197, 18.431], [-3.147, 3.137, 18.649], [-5.208, 9.32, 18.764], [-1.055, 7.28, 19.012], [2.056, 8.253, 18.672], [-2.116, 10.359, 18.461], [-0.006, 4.187, 18.49], [-4.18, 6.25, 18.416], [-1.041, 2.131, 21.009], [-5.158, 4.181, 20.966], [1.105, 6.158, 21.14], [-3.169, 8.32, 21.082], [-4.114, 11.454, 21.067], [0.047, 9.484, 21.044], [-6.237, 7.251, 21.042], [-2.116, 5.179, 21.07], [2.046, 8.387, 23.473], [-1.989, 10.4, 23.439], [-0.058, 4.174, 23.523], [-4.119, 6.212, 23.515]]}}], "notes_on_the_results": {"notes": ["at electron barriers under 0.08 eV the Fermi level is inside r²SCAN's own conduction band, whose electrons may hold the barrier up", "the search could add or remove atoms at the chemical potentials given, as if from a reservoir, and the interface energy includes what that gained; had the two crystals been their only source, with pure elements left over or the alloy's proportions shifted, the same cells would give 0.90 J/m², or less if those elements reacted in turn", "along (001) this ordered alloy is a stack of pure planes, and the search tried only three of each face's four endings, so which parent compound's layer meets the contact, and a surplus of up to a plane, may come from that limit or from only a slight preference"]}, "run_times": ["structure search with the learned potential PET-MAD (125 atoms): 648 s on 16 vCPUs (AMD EPYC).", "r²SCAN relaxation in our DFT code (125 atoms): 151 s on 16 vCPUs (AMD EPYC).", "r²SCAN single point in our DFT code (125 atoms): 1,870 s on 16 vCPUs (Intel Xeon)."]}